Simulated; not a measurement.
{"molecule": "CrCp2", "what": "How bis(cyclopentadienyl)chromium ionises, takes up an electron and breaks into ions, in the gas", "formula": "C10H10Cr", "ligands": {"Cp": "cyclopentadienyl"}, "about": "Each species is calculated as one molecule in vacuum, in its lowest form found. Molecules are chosen to fill series, and some have never been made.", "series": ["The ions of MCp2, in the gas", "The ions of CrCpX, in the gas", "The ions of CrX2, in the gas", "The ions of CrCp₂₋ₙFₙ, in the gas", "The ions of CrCp₂₋ₙ(OH)ₙ, in the gas", "Ions by the loss of Cp from MCp2, in the gas", "Ions by the loss of Cp from CrCpX, in the gas", "Ions by the loss of X from CrCpX, in the gas", "Ions by the loss of X from CrX2, in the gas"], "method": {"program": "PySCF 2.15.1, with density fitting. Our own code converges most of its orbitals, by direct minimisation, moves the atoms, and does some of its sums in a faster order.", "structures": "Relaxed in ωB97X-D3(BJ) and def2-TZVP (def2-SVP on C and H past 12 atoms), with core potentials beyond Kr, and with diffuse s and p functions for an anion. Differences of its forces gave the harmonic vibrations. Hirshfeld's charges and spins rest on spherical, spin-restricted Hartree–Fock atoms in their ground configurations, with fractional fillings.", "search": "A neutral's shapes, conformers and spins were searched with the learned potential OrbMol-v2, and then with DFT. Each ion was relaxed in its likely spins, first in def2-SVP, from the neutral's structure, from forms that the potential proposed and, with up to 8 atoms, from stretched and bent ones. It's the lowest form that any start reached, even if its bonds changed. Other isomers weren't searched for, and may lie lower.", "energies": "Differences of single points on those structures, with all electrons and scalar relativity (X2C), in x2c-TZVPPall with diffuse s, p and d functions (on H, x2c-TZVPall with a diffuse s). Each electronic state is the lowest found in ωB97X-D3(BJ), and the other methods start from it. Open shells are unrestricted, and so is a singlet where that was found to lower it. The main method is ωB97M-V, whose VV10 term is added after convergence, and B2GP-PLYP is a double hybrid. Each species has the spin that is lowest in ωB97M-V, unless all three other functionals put another lower. PBE0, and r²SCAN more so, tend to spread a hole or an extra electron too widely, which makes such ions too stable. An anion counts only if it holds its electron, in ωB97M-V and at its own structure, since the energy of one that doesn't depends on the basis.", "shared_terms": "Every method's value includes the same spin–orbit shift, from two-component X2C with Boettger's screening, in a split-valence basis, with 30% exact and 70% non-collinear Slater exchange, whose spin part is scaled where a transition metal's spin would otherwise change. In tests that scaling itself lowered a state by up to 0.14 eV (2% of an ionisation energy), and which states had it isn't recorded. The shift can also miss much of a degenerate level's lowering, which matters most in small radicals of heavy metals. Adiabatic values and thresholds are for 0 K, with the same unscaled zero-point energies. Vertical ones have none. An affinity is positive where the anion lies below the neutral.", "neutrals_whose_search_was_refined_in_PBE0-D3(BJ)_in_dft": ["CrCp2", "CrCp", "Cp"]}, "checks_against_measurements": ["On 24 measured vertical ionisation energies of transition metals' compounds (d⁰ and d¹⁰ halides and oxides, metallocenes and two carbonyls), ωB97M-V is off by a mean of 0.22 eV (2.3%), which passes the limit of 5% that was set beforehand, as do its trends. Its mean signed error is -0.7%, and its largest is 0.64 eV. Its differences between related molecules are 32% off, and 27 of the 30 that are clearly not zero have the right sign. The other methods' mean errors are PBE0-D3(BJ) 3.5% on 24, r²SCAN-D4 4.2% on 24, B2GP-PLYP-D3(BJ) 4.2% on 24, CCSD(T) 1.6% on 16.", "On 23 measured adiabatic ionisation energies of transition metals' compounds (small oxides, carbonyls, Cp compounds and three monofluorides), ωB97M-V is off by a mean of 0.22 eV (2.9%), which passes the limit of 5% that was set beforehand, as do its trends. Its mean signed error is -1.8%, and its largest is 0.68 eV. Its differences between related molecules are 16% off, and 37 of the 38 that are clearly not zero have the right sign. The other methods' mean errors are PBE0-D3(BJ) 2.4% on 23, r²SCAN-D4 2.7% on 23, B2GP-PLYP-D3(BJ) 7.1% on 23, CCSD(T) 1.7% on 14.", "On 16 measured thresholds of dissociative ionisation (of halomethanes, three hydrides and three carbonyls), ωB97M-V is off by a mean of 0.25 eV (2.1%), which passes the limit of 3% that was set beforehand, as do its trends. It had no case like this one, so this counts as unchecked.", "Vertical affinities and the other thresholds have no check of their own."], "check_of_the_search": "120 of these molecules, of up to 25 atoms, were drawn at random and calculated again from other starts, with twice the search. Of 63 main-group ones, 59 kept their ionisation energies and adiabatic affinity within 0.05 eV (about 0.5% of an ionisation energy), and in 1 a value changed by over 0.2 eV or only one search found the ion. Of 57 with a transition metal, 54 kept their ionisation energies and adiabatic affinity within 0.05 eV (about 0.5% of an ionisation energy), and in none a value changed by over 0.2 eV or only one search found the ion.", "check_in_a_second_code": "Psi4 1.11 repeated ωB97M-V's single points for 56 small molecules drawn at random, from its own first guess and with no search for the electronic state. Of 99 adiabatic ionisation energies and affinities, 88 agree within 0.02 eV (about 0.2% of an ionisation energy, or 1% of an affinity), and 9 differ by over 0.1 eV. In 8 of those Psi4's total energies are the higher, as they would be if it stopped in a higher state. The median difference is 0.3 meV. ", "ionisation": {"vertical_ionisation_energy": {"eV": {"ωB97M-V": 5.48, "PBE0-D3(BJ)": 5.36, "r²SCAN-D4": 5.48, "B2GP-PLYP-D3(BJ)": 5.41}, "agreement": "They agree on its sign, and span 0.12 eV (2% of ωB97M-V's).", "no_value": {"CCSD(T)": "Its run crashed, or ran out of time or memory."}, "of_which_eV": {"spin–orbit": 0.0}}, "adiabatic_ionisation_energy": {"eV": {"ωB97M-V": 5.43, "PBE0-D3(BJ)": 5.31, "r²SCAN-D4": 5.43, "B2GP-PLYP-D3(BJ)": 5.36}, "agreement": "They agree on its sign, and span 0.12 eV (2% of ωB97M-V's).", "no_value": {"CCSD(T)": "Its run crashed, or ran out of time or memory."}, "of_which_eV": {"zero-point": 0.07, "spin–orbit": 0.0}}, "the_ion's_relaxation_from_the_neutral's_structure_in_ωB97M-V_eV": -0.12, "the_orbital_that_is_emptied_in_ωB97M-V": {"percent_on": {"Cr 3d": 82, "C 2p": 17}, "rms_radius_Å": 1.4, "without_that_electron_it_is_a": "quartet"}}, "attachment": {"notes": ["At the neutral's structure, CrCp2⁻ isn't bound in these calculations, so no vertical affinity is given.", "The lowest form found of CrCp2⁻ doesn't hold its electron in ωB97M-V."]}, "breaking": {"a_threshold_is": "The least energy that an electron has to bring, for two parts at rest in their lowest forms. An ion can appear later than that, since no barrier or rate of breaking is calculated, and attachment happens only at the molecule's resonances, which aren't calculated either. A negative threshold means that the step gives out energy. To break a bond into neutrals or an ion pair, an electron usually has to excite the molecule first, which can take several eV more than the energy given. Only the breaks that are listed were calculated, and another, such as one within a ligand or the loss of H2 or HX, may need less.", "breaks": [{"parts": [{"species": "CrCp", "name": "(cyclopentadienyl)chromium", "spins": {"CrCp": "sextet", "CrCp⁺": "quintet", "CrCp⁻": "septet"}, "in_ωB97M-V_eV": {"adiabatic ionisation energy": 6.26, "adiabatic electron affinity": 0.79}}, {"species": "Cp", "name": "cyclopentadienyl radical", "spins": {"Cp": "doublet", "Cp⁺": "triplet", "Cp⁻": "singlet"}, "in_ωB97M-V_eV": {"adiabatic ionisation energy": 8.32, "adiabatic electron affinity": 1.78}}], "thresholds": [{"bond dissociation energy at 0 K": "CrCp2 → CrCp + Cp", "eV": {"ωB97M-V": 3.82, "PBE0-D3(BJ)": 3.71, "r²SCAN-D4": 4.03, "B2GP-PLYP-D3(BJ)": 3.95}, "agreement": "They agree on its sign, and span 0.32 eV (8% of ωB97M-V's).", "no_value": {"CCSD(T)": "Its run crashed, or ran out of time or memory."}, "of_which_eV": {"zero-point": -0.21, "spin–orbit": -0.01}}, {"dissociative ionisation": "e⁻ + CrCp2 → CrCp⁺ + Cp + 2 e⁻", "eV": {"ωB97M-V": 10.08, "PBE0-D3(BJ)": 9.96, "r²SCAN-D4": 10.31, "B2GP-PLYP-D3(BJ)": 10.27}, "agreement": "They agree on its sign, and span 0.35 eV (3% of ωB97M-V's).", "no_value": {"CCSD(T)": "Its run crashed, or ran out of time or memory."}, "of_which_eV": {"zero-point": -0.21, "spin–orbit": 0.0}, "dissociation_energy_of_CrCp2⁺_into_these_in_ωB97M-V_eV": 4.65}, {"dissociative ionisation": "e⁻ + CrCp2 → CrCp + Cp⁺ + 2 e⁻", "eV": {"ωB97M-V": 12.13, "PBE0-D3(BJ)": 11.96, "r²SCAN-D4": 12.23, "B2GP-PLYP-D3(BJ)": 12.14}, "agreement": "They agree on its sign, and span 0.27 eV (2% of ωB97M-V's).", "no_value": {"CCSD(T)": "Its run crashed, or ran out of time or memory."}, "of_which_eV": {"zero-point": -0.13, "spin–orbit": -0.01}, "dissociation_energy_of_CrCp2⁺_into_these_in_ωB97M-V_eV": 6.71}, {"dissociative attachment": "e⁻ + CrCp2 → CrCp⁻ + Cp", "eV": {"ωB97M-V": 3.02, "PBE0-D3(BJ)": 2.78, "r²SCAN-D4": 2.92, "B2GP-PLYP-D3(BJ)": 3.09}, "agreement": "They agree on its sign, and span 0.31 eV (10% of ωB97M-V's).", "no_value": {"CCSD(T)": "Its run crashed, or ran out of time or memory."}, "of_which_eV": {"zero-point": -0.24, "spin–orbit": 0.0}}, {"dissociative attachment": "e⁻ + CrCp2 → CrCp + Cp⁻", "eV": {"ωB97M-V": 2.03, "PBE0-D3(BJ)": 1.98, "r²SCAN-D4": 2.34, "B2GP-PLYP-D3(BJ)": 2.12}, "agreement": "They agree on its sign, and span 0.36 eV (18% of ωB97M-V's).", "no_value": {"CCSD(T)": "Its run crashed, or ran out of time or memory."}, "of_which_eV": {"zero-point": -0.21, "spin–orbit": -0.01}}, {"ion pair": "e⁻ + CrCp2 → CrCp⁺ + Cp⁻ + e⁻", "eV": {"ωB97M-V": 8.3, "PBE0-D3(BJ)": 8.23, "r²SCAN-D4": 8.62, "B2GP-PLYP-D3(BJ)": 8.43}, "agreement": "They agree on its sign, and span 0.39 eV (5% of ωB97M-V's).", "no_value": {"CCSD(T)": "Its run crashed, or ran out of time or memory."}, "of_which_eV": {"zero-point": -0.2, "spin–orbit": 0.0}}]}], "notes": ["In ωB97M-V the lowest dissociative ionisation here is e⁻ + CrCp2 → CrCp⁺ + Cp + 2 e⁻, at 10.08 eV. It's the lowest in the other methods too.", "In ωB97M-V the lowest dissociative attachment here is e⁻ + CrCp2 → CrCp + Cp⁻, at 2.03 eV. It's the lowest in the other methods too."]}, "structures": [{"species": "CrCp2", "spin": "triplet", "⟨S²⟩_in_ωB97M-V": 2.03, "spins_relaxed": ["singlet", "triplet", "quintet"], "electronic_energies_of_other_low_spins_over_this_one_eV": {"quintet": {"ωB97M-V": 0.19, "PBE0-D3(BJ)": 0.22, "r²SCAN-D4": 0.5, "B2GP-PLYP-D3(BJ)": 0.4}, "singlet": {"ωB97M-V": 0.36, "PBE0-D3(BJ)": 0.45, "r²SCAN-D4": 0.51, "B2GP-PLYP-D3(BJ)": 0.51, "note": "This is a mixture of spins (⟨S²⟩ is 0.85 in ωB97M-V), so the pure singlet's gap may differ much. It's probably about twice as large."}}, "in_ωB97X-D3(BJ)": {"parts": [{"part": "Cr", "count": 1, "Hirshfeld_charge_e": 0.36, "Hirshfeld_spin": 1.86}, {"part": "Cp", "count": 2, "distances_Å": {"Cr–C": [2.126, 2.127, 2.177, 2.179, 2.212]}, "Hirshfeld_charge_e": -0.18, "Hirshfeld_spin": 0.07}], "angles_degrees": {"Cp–Cr–Cp": [180]}, "zero_point_energy_eV": 4.603, "atoms_Å": "Cr 0.000 0.000 0.000; C 1.229 1.281 -1.320; C 0.137 2.021 -0.798; C -1.073 1.380 -1.210; C -0.712 0.231 -1.991; C 0.715 0.178 -2.050; H 2.284 1.487 -1.137; H 0.211 2.909 -0.170; H -2.085 1.719 -0.990; H -1.401 -0.463 -2.472; H 1.308 -0.591 -2.545; C -0.144 -2.020 0.796; C -1.231 -1.275 1.323; C -0.708 -0.177 2.054; C 0.718 -0.237 1.989; C 1.070 -1.386 1.205; H -0.225 -2.906 0.166; H -2.288 -1.476 1.144; H -1.296 0.594 2.552; H 1.411 0.453 2.468; H 2.080 -1.729 0.981"}}, {"species": "CrCp2⁺", "spin": "quartet", "⟨S²⟩_in_ωB97M-V": 3.83, "spins_relaxed": ["doublet", "quartet"], "starts_relaxed": {"by the learned potential": 24, "by DFT": 3}, "in_ωB97X-D3(BJ)": {"parts": [{"part": "Cr", "count": 1, "Hirshfeld_charge_e": 0.55, "Hirshfeld_spin": 2.93}, {"part": "Cp", "count": 2, "distances_Å": {"Cr–C": [2.198, 2.198, 2.198, 2.199, 2.199]}, "Hirshfeld_charge_e": 0.23, "Hirshfeld_spin": 0.04}], "angles_degrees": {"Cp–Cr–Cp": [180]}, "zero_point_energy_eV": 4.669, "atoms_Å": "Cr 0.000 0.000 0.000; C -0.928 1.949 0.416; C -1.796 0.918 0.876; C -1.112 0.185 1.887; C 0.179 0.765 2.053; C 0.292 1.855 1.144; H -1.154 2.675 -0.367; H -2.803 0.715 0.508; H -1.501 -0.678 2.428; H 0.950 0.424 2.746; H 1.166 2.495 1.017; C -0.451 -1.383 -1.649; C 0.386 -0.339 -2.138; C 1.621 -0.397 -1.432; C 1.548 -1.477 -0.506; C 0.268 -2.086 -0.641; H -1.468 -1.597 -1.980; H 0.122 0.386 -2.909; H 2.470 0.274 -1.568; H 2.330 -1.777 0.192; H -0.103 -2.934 -0.063"}}], "run_times": ["ωB97X-D3(BJ) relaxations of a neutral species, with its vibrations, and its single points in four functionals and with spin–orbit coupling, and its ions at that structure, its Hartree–Fock orbitals and its dipole in small fields, in PySCF (21 atoms): 1,931 s on 16 vCPUs (AMD EPYC).", "CCSD(T) in a quadruple-zeta basis, in PySCF, with no result as it ran out of memory, 3 runs: 5,480 to 7,257 s each on 60 vCPUs (Intel Xeon).", "CCSD(T) in a quadruple-zeta basis, in PySCF, with no result as it passed its time limit: 21,604 s on 60 vCPUs (Intel Xeon).", "CCSD(T) in a quadruple-zeta basis, in PySCF, 2 runs (21 atoms): 8,748 to 17,115 s each on 60 vCPUs (AMD EPYC, Intel Xeon).", "search over the ions' shapes, conformers and spins, with the learned potential OrbMol-v2, 3 runs (10 to 21 atoms): 28 to 242 s each on 4 vCPUs (AMD EPYC, Intel Xeon).", "ωB97X-D3(BJ) relaxations of a cation, with its vibrations, and its single points in four functionals and with spin–orbit coupling, in PySCF (21 atoms): 1,200 s on 16 vCPUs (AMD EPYC).", "ωB97X-D3(BJ) relaxations of an anion, in PySCF (21 atoms): 3,352 s on 16 vCPUs (AMD EPYC).", "ωB97X-D3(BJ) relaxations of a neutral species, with its vibrations, and its single points in four functionals and with spin–orbit coupling, and its ions at that structure, its Hartree–Fock orbitals and its dipole in small fields, in PySCF (11 atoms): 972 s on 8 vCPUs (AMD EPYC).", "CCSD(T) in a quadruple-zeta basis, in PySCF, 6 runs (11 atoms): 933 to 2,844 s each on 16 vCPUs (AMD EPYC).", "ωB97X-D3(BJ) relaxations of a cation, with its vibrations, and its single points in four functionals and with spin–orbit coupling, in PySCF (11 atoms): 617 s on 8 vCPUs (AMD EPYC).", "ωB97X-D3(BJ) relaxations of an anion, with its vibrations, and its single points in four functionals and with spin–orbit coupling, in PySCF (11 atoms): 1,288 s on 8 vCPUs (Intel Xeon).", "ωB97X-D3(BJ) relaxations of a neutral species, with its vibrations, and its single points in four functionals and with spin–orbit coupling, and its ions at that structure, its Hartree–Fock orbitals and its dipole in small fields, in PySCF (10 atoms): 519 s on 4 vCPUs (AMD EPYC).", "CCSD(T) in a quadruple-zeta basis, in PySCF, 3 runs (10 atoms): 145 to 487 s each on 8 vCPUs (AMD EPYC, Intel Xeon).", "ωB97X-D3(BJ) relaxations of a cation, with its vibrations, and its single points in four functionals and with spin–orbit coupling, in PySCF (10 atoms): 537 s on 4 vCPUs (AMD EPYC).", "ωB97X-D3(BJ) relaxations of an anion, with its vibrations, and its single points in four functionals and with spin–orbit coupling, in PySCF (10 atoms): 441 s on 4 vCPUs (AMD EPYC)."]}